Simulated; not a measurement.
{"material": "amorphous Sr₀.₆Hf₀.₄O₁.₄ on GaN", "family": "amorphous insulators on GaN and silicon carbide", "design": {"channel": "GaN", "host": "Sr", "guest": "Hf", "share": 0.4, "nitrogen": 0}, "what": "one periodic stack of amorphous Sr₀.₆Hf₀.₄O₁.₄ and GaN(0001), with two interfaces", "formula": "Ga120Hf18Sr27H18N120O72", "method": "Quenched from the melt with the learned potential PET-MAD, and partly relaxed in r²SCAN with the channel's inner planes held. The barriers use this stack's line-up, HSE06 edges for the channel, and dielectric-dependent PBE0 edges for the vibrating glass. The channel is two mirrored halves, whose backs are capped with hydrogen and face each other across a gap.", "check_against_measurements": {"summary": "Barriers for holes were compared with 18 photoemission values from three groups, mostly of simple oxides on GaN. A change of insulator within one group's values was 0.63 eV off, against 1.03 eV for predicting no change, but among the metal oxides alone it was hardly better than predicting no change. Barriers for electrons failed the same check (1.6 eV off, no better than no change), and oxynitrides, the interface's own dipole and the other properties are unchecked.", "properties": {"barrier for holes": {"bar": "missed, with an error in a change of 0.63 eV, where 0.5 was allowed and predicting no change gives 1.03", "least_change_taken_as_resolved": "0.65 eV"}}, "failed": {"barrier for electrons": "an error in a change of 1.63 eV, against a bar of 0.50 and 1.60 for predicting no change"}}, "known_limit": "Against 12 measured cases on GaN and SiC, ten of this method's conduction edges were within about 0.8 eV, as often high as low. MgO's was about 3 eV too low, and that of an oxide of Al and Ti 1.5 eV too high. So a change in the barrier for electrons between insulators was no better than predicting none.", "caveats": ["By our own rule, a cell is partly crystallised if its cations' strongest Bragg peak is over half a perfect crystal's. Glassy ones have 0.15 to 0.4 of it, and some lie between.", "The hybrid's gaps of these glasses can miss those of real films by about 2 eV either way. Silica's is 9.9 eV against a measured 8.9 (Afanas'ev and Stesmans, 2000), and MgO's barriers on GaN are 2.3 eV for holes and 0.1 for electrons, against a measured 1.2 and 2.8 (Supardan and colleagues, 2019)."], "quench_ps": 13.8, "partly_crystallised": false, "strongest_bragg_peak_of_the_cations": 0.306, "barriers_ev": {"electrons": 1.543, "holes": 0.873}, "r2scan_gap_at_one_k_point_ev": 2.048, "largest_force_left_ev_angstrom": 0.345, "structure_from_learned_potential": {"lattice_angstrom": [[9.567, 5.524, 0.0], [-9.567, 5.524, 0.0], [0.0, 0.0, 48.686]], "sites_fractional": [["Ga", 0.9954, 0.5037, 0.5782], ["Ga", 0.1643, 0.8347, 0.5794], ["Ga", 0.9926, 0.9958, 0.5777], ["Ga", 0.1655, 0.3326, 0.5689], ["Ga", 0.332, 0.6686, 0.5779], ["Ga", 0.3374, 0.1643, 0.578], ["Ga", 0.4922, 0.4935, 0.5753], ["Ga", 0.6646, 0.8309, 0.5758], ["Ga", 0.5116, 0.007, 0.5783], ["Ga", 0.6636, 0.343, 0.5776], ["Ga", 0.8322, 0.6694, 0.566], ["Ga", 0.8409, 0.173, 0.5796], ["N", 0.1654, 0.668, 0.5647], ["N", 0.3361, 0.9979, 0.5645], ["N", 0.1656, 0.1635, 0.5644], ["N", 0.3305, 0.5033, 0.5621], ["N", 0.4985, 0.8323, 0.5637], ["N", 0.4955, 0.3314, 0.5622], ["N", 0.6603, 0.6618, 0.5618], ["N", 0.8291, 0.0011, 0.5637], ["N", 0.6753, 0.179, 0.5647], ["N", 0.8318, 0.5014, 0.562], ["N", 0.0015, 0.8359, 0.5619], ["N", 0.0014, 0.3395, 0.563], ["Ga", 0.1667, 0.6672, 0.5242], ["Ga", 0.3343, 0.9993, 0.5242], ["Ga", 0.1672, 0.1643, 0.5229], ["Ga", 0.3342, 0.5025, 0.522], ["Ga", 0.4992, 0.8337, 0.5235], ["Ga", 0.4996, 0.3323, 0.5228], ["Ga", 0.6636, 0.6663, 0.5215], ["Ga", 0.8328, 0.0009, 0.5236], ["Ga", 0.6678, 0.1681, 0.5243], ["Ga", 0.8329, 0.497, 0.5219], ["Ga", 0.0037, 0.8363, 0.5219], ["Ga", 0.9977, 0.3337, 0.5226], ["N", 0.0, 0.5, 0.5098], ["N", 0.1667, 0.8333, 0.5098], ["N", 0.0, 0.0, 0.5098], ["N", 0.1667, 0.3333, 0.5098], ["N", 0.3333, 0.6667, 0.5098], ["N", 0.3333, 0.1667, 0.5098], ["N", 0.5, 0.5, 0.5098], ["N", 0.6667, 0.8333, 0.5098], ["N", 0.5, 0.0, 0.5098], ["N", 0.6667, 0.3333, 0.5098], ["N", 0.8333, 0.6667, 0.5098], ["N", 0.8333, 0.1667, 0.5098], ["Ga", 0.0, 0.5, 0.4696], ["Ga", 0.1667, 0.8333, 0.4696], ["Ga", 0.0, 0.0, 0.4696], ["Ga", 0.1667, 0.3333, 0.4696], ["Ga", 0.3333, 0.6667, 0.4696], ["Ga", 0.3333, 0.1667, 0.4696], ["Ga", 0.5, 0.5, 0.4696], ["Ga", 0.6667, 0.8333, 0.4696], ["Ga", 0.5, 0.0, 0.4696], ["Ga", 0.6667, 0.3333, 0.4696], ["Ga", 0.8333, 0.6667, 0.4696], ["Ga", 0.8333, 0.1667, 0.4696], ["N", 0.1667, 0.6667, 0.4565], ["N", 0.3333, 1.0, 0.4565], ["N", 0.1667, 0.1667, 0.4565], ["N", 0.3333, 0.5, 0.4565], ["N", 0.5, 0.8333, 0.4565], ["N", 0.5, 0.3333, 0.4565], ["N", 0.6667, 0.6667, 0.4565], ["N", 0.8333, 1.0, 0.4565], ["N", 0.6667, 0.1667, 0.4565], ["N", 0.8333, 0.5, 0.4565], ["N", 0.0, 0.8333, 0.4565], ["N", 1.0, 0.3333, 0.4565], ["Ga", 0.1667, 0.6667, 0.4163], ["Ga", 0.3333, 1.0, 0.4163], ["Ga", 0.1667, 0.1667, 0.4163], ["Ga", 0.3333, 0.5, 0.4163], ["Ga", 0.5, 0.8333, 0.4163], ["Ga", 0.5, 0.3333, 0.4163], ["Ga", 0.6667, 0.6667, 0.4163], ["Ga", 0.8333, 1.0, 0.4163], ["Ga", 0.6667, 0.1667, 0.4163], ["Ga", 0.8333, 0.5, 0.4163], ["Ga", 0.0, 0.8333, 0.4163], ["Ga", 1.0, 0.3333, 0.4163], ["N", 0.0, 0.5, 0.4031], ["N", 0.1667, 0.8333, 0.4031], ["N", 0.0, 0.0, 0.4031], ["N", 0.1667, 0.3333, 0.4031], ["N", 0.3333, 0.6667, 0.4031], ["N", 0.3333, 0.1667, 0.4031], ["N", 0.5, 0.5, 0.4031], ["N", 0.6667, 0.8333, 0.4031], ["N", 0.5, 0.0, 0.4031], ["N", 0.6667, 0.3333, 0.4031], ["N", 0.8333, 0.6667, 0.4031], ["N", 0.8333, 0.1667, 0.4031], ["Ga", 0.0, 0.5, 0.3629], ["Ga", 0.1667, 0.8333, 0.3629], ["Ga", 0.0, 0.0, 0.3629], ["Ga", 0.1667, 0.3333, 0.3629], ["Ga", 0.3333, 0.6667, 0.3629], ["Ga", 0.3333, 0.1667, 0.3629], ["Ga", 0.5, 0.5, 0.3629], ["Ga", 0.6667, 0.8333, 0.3629], ["Ga", 0.5, 0.0, 0.3629], ["Ga", 0.6667, 0.3333, 0.3629], ["Ga", 0.8333, 0.6667, 0.3629], ["Ga", 0.8333, 0.1667, 0.3629], ["N", 0.1667, 0.6667, 0.3498], ["N", 0.3333, 1.0, 0.3498], ["N", 0.1667, 0.1667, 0.3498], ["N", 0.3333, 0.5, 0.3498], ["N", 0.5, 0.8333, 0.3498], ["N", 0.5, 0.3333, 0.3498], ["N", 0.6667, 0.6667, 0.3498], ["N", 0.8333, 1.0, 0.3498], ["N", 0.6667, 0.1667, 0.3498], ["N", 0.8333, 0.5, 0.3498], ["N", 0.0, 0.8333, 0.3498], ["N", 1.0, 0.3333, 0.3498], ["H", 0.3333, 1.0, 0.3288], ["H", 0.1667, 0.1667, 0.3288], ["H", 0.3333, 0.5, 0.3288], ["H", 0.5, 0.8333, 0.3288], ["H", 0.6667, 0.6667, 0.3288], ["H", 0.6667, 0.1667, 0.3288], ["H", 0.8333, 0.5, 0.3288], ["H", 0.0, 0.8333, 0.3288], ["H", 1.0, 0.3333, 0.3288], ["Ga", 0.0061, 0.4989, 0.9999], ["Ga", 0.168, 0.8329, 0.0019], ["Ga", 0.0044, 0.0033, 0.9972], ["Ga", 0.1721, 0.3384, 0.9992], ["Ga", 0.3352, 0.6701, 0.0027], ["Ga", 0.3329, 0.1646, 0.003], ["Ga", 0.504, 0.5034, 0.9993], ["Ga", 0.6708, 0.8333, 0.9994], ["Ga", 0.5034, 0.0014, 0.9993], ["Ga", 0.6759, 0.3334, 0.0013], ["Ga", 0.8344, 0.6638, 0.0007], ["Ga", 0.8418, 0.1674, 0.9985], ["N", 0.1671, 0.6666, 0.0146], ["N", 0.3366, 0.9987, 0.0137], ["N", 0.1676, 0.1697, 0.0131], ["N", 0.3382, 0.502, 0.013], ["N", 0.5056, 0.8362, 0.0134], ["N", 0.5053, 0.3354, 0.0128], ["N", 0.669, 0.6669, 0.013], ["N", 0.837, 0.9989, 0.0121], ["N", 0.6727, 0.1648, 0.0127], ["N", 0.8397, 0.4997, 0.0137], ["N", 0.0002, 0.8361, 0.0128], ["N", 0.0048, 0.3339, 0.0132], ["Ga", 0.166, 0.6662, 0.054], ["Ga", 0.3342, 0.9994, 0.0537], ["Ga", 0.1655, 0.1668, 0.0532], ["Ga", 0.3338, 0.4994, 0.0533], ["Ga", 0.5015, 0.8344, 0.0533], ["Ga", 0.5013, 0.3344, 0.0532], ["Ga", 0.6668, 0.6669, 0.0532], ["Ga", 0.8342, 1.0, 0.0525], ["Ga", 0.6678, 0.1659, 0.053], ["Ga", 0.8347, 0.5001, 0.0536], ["Ga", 0.9997, 0.8345, 0.053], ["Ga", 0.0005, 0.3333, 0.0531], ["N", 0.0, 0.5, 0.0665], ["N", 0.1667, 0.8333, 0.0665], ["N", 0.0, 0.0, 0.0665], ["N", 0.1667, 0.3333, 0.0665], ["N", 0.3333, 0.6667, 0.0665], ["N", 0.3333, 0.1667, 0.0665], ["N", 0.5, 0.5, 0.0665], ["N", 0.6667, 0.8333, 0.0665], ["N", 0.5, 0.0, 0.0665], ["N", 0.6667, 0.3333, 0.0665], ["N", 0.8333, 0.6667, 0.0665], ["N", 0.8333, 0.1667, 0.0665], ["Ga", 0.0, 0.5, 0.1067], ["Ga", 0.1667, 0.8333, 0.1067], ["Ga", 0.0, 0.0, 0.1067], ["Ga", 0.1667, 0.3333, 0.1067], ["Ga", 0.3333, 0.6667, 0.1067], ["Ga", 0.3333, 0.1667, 0.1067], ["Ga", 0.5, 0.5, 0.1067], ["Ga", 0.6667, 0.8333, 0.1067], ["Ga", 0.5, 0.0, 0.1067], ["Ga", 0.6667, 0.3333, 0.1067], ["Ga", 0.8333, 0.6667, 0.1067], ["Ga", 0.8333, 0.1667, 0.1067], ["N", 0.1667, 0.6667, 0.1198], ["N", 0.3333, 1.0, 0.1198], ["N", 0.1667, 0.1667, 0.1198], ["N", 0.3333, 0.5, 0.1198], ["N", 0.5, 0.8333, 0.1198], ["N", 0.5, 0.3333, 0.1198], ["N", 0.6667, 0.6667, 0.1198], ["N", 0.8333, 1.0, 0.1198], ["N", 0.6667, 0.1667, 0.1198], ["N", 0.8333, 0.5, 0.1198], ["N", 0.0, 0.8333, 0.1198], ["N", 1.0, 0.3333, 0.1198], ["Ga", 0.1667, 0.6667, 0.16], ["Ga", 0.3333, 1.0, 0.16], ["Ga", 0.1667, 0.1667, 0.16], ["Ga", 0.3333, 0.5, 0.16], ["Ga", 0.5, 0.8333, 0.16], ["Ga", 0.5, 0.3333, 0.16], ["Ga", 0.6667, 0.6667, 0.16], ["Ga", 0.8333, 1.0, 0.16], ["Ga", 0.6667, 0.1667, 0.16], ["Ga", 0.8333, 0.5, 0.16], ["Ga", 0.0, 0.8333, 0.16], ["Ga", 1.0, 0.3333, 0.16], ["N", 0.0, 0.5, 0.1732], ["N", 0.1667, 0.8333, 0.1732], ["N", 0.0, 0.0, 0.1732], ["N", 0.1667, 0.3333, 0.1732], ["N", 0.3333, 0.6667, 0.1732], ["N", 0.3333, 0.1667, 0.1732], ["N", 0.5, 0.5, 0.1732], ["N", 0.6667, 0.8333, 0.1732], ["N", 0.5, 0.0, 0.1732], ["N", 0.6667, 0.3333, 0.1732], ["N", 0.8333, 0.6667, 0.1732], ["N", 0.8333, 0.1667, 0.1732], ["Ga", 0.0, 0.5, 0.2134], ["Ga", 0.1667, 0.8333, 0.2134], ["Ga", 0.0, 0.0, 0.2134], ["Ga", 0.1667, 0.3333, 0.2134], ["Ga", 0.3333, 0.6667, 0.2134], ["Ga", 0.3333, 0.1667, 0.2134], ["Ga", 0.5, 0.5, 0.2134], ["Ga", 0.6667, 0.8333, 0.2134], ["Ga", 0.5, 0.0, 0.2134], ["Ga", 0.6667, 0.3333, 0.2134], ["Ga", 0.8333, 0.6667, 0.2134], ["Ga", 0.8333, 0.1667, 0.2134], ["N", 0.1667, 0.6667, 0.2265], ["N", 0.3333, 1.0, 0.2265], ["N", 0.1667, 0.1667, 0.2265], ["N", 0.3333, 0.5, 0.2265], ["N", 0.5, 0.8333, 0.2265], ["N", 0.5, 0.3333, 0.2265], ["N", 0.6667, 0.6667, 0.2265], ["N", 0.8333, 1.0, 0.2265], ["N", 0.6667, 0.1667, 0.2265], ["N", 0.8333, 0.5, 0.2265], ["N", 0.0, 0.8333, 0.2265], ["N", 1.0, 0.3333, 0.2265], ["H", 0.3333, 1.0, 0.2475], ["H", 0.1667, 0.1667, 0.2475], ["H", 0.3333, 0.5, 0.2475], ["H", 0.5, 0.8333, 0.2475], ["H", 0.6667, 0.6667, 0.2475], ["H", 0.6667, 0.1667, 0.2475], ["H", 0.8333, 0.5, 0.2475], ["H", 0.0, 0.8333, 0.2475], ["H", 1.0, 0.3333, 0.2475], ["O", 0.449, 0.9262, 0.8408], ["Sr", 0.0299, 0.8454, 0.7762], ["Sr", 0.3299, 0.3243, 0.8844], ["O", 0.1, 0.0713, 0.7422], ["Sr", 0.7072, 0.1704, 0.9307], ["O", 0.5112, 0.4926, 0.9606], ["O", 0.332, 0.6835, 0.9653], ["Hf", 0.4023, 0.8766, 0.8023], ["O", 0.3385, 0.6581, 0.6171], ["O", 0.6569, 0.778, 0.6123], ["O", 0.947, 0.7802, 0.7284], ["O", 0.2751, 0.5153, 0.683], ["Hf", 0.0706, 0.1993, 0.7666], ["O", 0.4024, 0.6571, 0.9163], ["Sr", 0.8976, 0.9494, 0.8901], ["O", 0.29, 0.2906, 0.6577], ["O", 0.3868, 0.2367, 0.8413], ["Hf", 0.7829, 0.7252, 0.8416], ["Sr", 0.2286, 0.4584, 0.8201], ["O", 0.273, 0.9478, 0.7933], ["O", 0.9646, 0.5918, 0.7941], ["O", 0.0295, 0.0358, 0.9596], ["Hf", 0.0353, 0.7253, 0.6965], ["Sr", 0.6897, 0.6622, 0.9282], ["O", 0.592, 0.9923, 0.7858], ["O", 0.1488, 0.3882, 0.9074], ["Sr", 0.3522, 0.8779, 0.6392], ["Hf", 0.9016, 0.4385, 0.8227], ["O", 0.359, 0.1678, 0.6153], ["O", 0.9163, 0.8337, 0.6728], ["O", 0.7614, 0.9021, 0.8471], ["Hf", 0.0027, 0.67, 0.944], ["Sr", 0.5328, 0.8006, 0.8708], ["O", 0.8205, 0.5473, 0.8436], ["O", 0.162, 0.9478, 0.693], ["O", 0.6537, 0.3893, 0.614], ["Sr", 0.6882, 0.8435, 0.7619], ["O", 0.3858, 0.328, 0.7155], ["O", 0.8622, 0.1411, 0.762], ["O", 0.627, 0.0829, 0.7274], ["O", 0.9626, 0.5008, 0.6148], ["Hf", 0.0396, 0.1965, 0.9373], ["O", 0.068, 0.4984, 0.8526], ["O", 0.179, 0.3635, 0.9606], ["O", 0.5412, 0.2412, 0.7558], ["O", 0.0438, 0.1493, 0.6872], ["O", 0.3384, 0.6783, 0.7935], ["Hf", 0.9904, 0.9659, 0.7075], ["Hf", 0.5035, 0.3179, 0.9494], ["O", 0.8245, 0.3713, 0.7438], ["Hf", 0.6104, 0.9438, 0.6989], ["O", 0.6331, 0.5848, 0.7425], ["O", 0.6617, 0.6674, 0.8765], ["Hf", 0.0026, 0.3152, 0.8751], ["Sr", 0.8078, 0.9814, 0.6411], ["Sr", 0.1447, 0.0661, 0.836], ["O", 0.8751, 0.1768, 0.9614], ["O", 0.0082, 0.355, 0.8004], ["Sr", 0.1248, 0.4735, 0.6394], ["Sr", 0.6878, 0.6859, 0.697], ["O", 0.8989, 0.1685, 0.9055], ["Hf", 0.4791, 0.3389, 0.6401], ["Hf", 0.5069, 0.6487, 0.6357], ["O", 0.7374, 0.0993, 0.6749], ["Sr", 0.3786, 0.2003, 0.7897], ["O", 0.5614, 0.7884, 0.6672], ["Hf", 0.5054, 0.8289, 0.9425], ["Hf", 0.2113, 0.5436, 0.9355], ["O", 0.7846, 0.9286, 0.7145], ["Sr", 0.7151, 0.2335, 0.6379], ["Sr", 0.6551, 0.398, 0.712], ["O", 0.1311, 0.1302, 0.9077], ["O", 0.9802, 0.8469, 0.8535], ["Sr", 0.8784, 0.6473, 0.6347], ["O", 0.1349, 0.3528, 0.7328], ["O", 0.4775, 0.7464, 0.7237], ["O", 0.0199, 0.0541, 0.7962], ["O", 0.5952, 0.9426, 0.9096], ["O", 0.5865, 0.5446, 0.6566], ["O", 0.9592, 0.7677, 0.9138], ["Sr", 0.397, 0.5112, 0.7486], ["O", 0.5366, 0.2512, 0.6697], ["O", 0.508, 0.9938, 0.9612], ["Sr", 0.5717, 0.1916, 0.8508], ["O", 0.413, 0.9038, 0.6891], ["O", 0.145, 0.8337, 0.6162], ["O", 0.4416, 0.4712, 0.6116], ["O", 0.1495, 0.8237, 0.9642], ["O", 0.4903, 0.2745, 0.9106], ["O", 0.5584, 0.0159, 0.6143], ["Sr", 0.1489, 0.0334, 0.6438], ["Sr", 0.0662, 0.5151, 0.7607], ["O", 0.8228, 0.2596, 0.854], ["O", 0.8938, 0.1997, 0.6156], ["Sr", 0.8288, 0.0958, 0.817], ["O", 0.0294, 0.5131, 0.9618], ["O", 0.8291, 0.6363, 0.9634], ["O", 0.7139, 0.291, 0.8037], ["O", 0.0987, 0.245, 0.8534], ["O", 0.6572, 0.8167, 0.9609], ["O", 0.338, 0.1641, 0.9651], ["O", 0.9672, 0.9584, 0.6134], ["Hf", 0.3052, 0.6984, 0.6991], ["O", 0.8616, 0.5597, 0.684], ["Sr", 0.0378, 0.6847, 0.8727], ["Sr", 0.7258, 0.5134, 0.7784], ["Sr", 0.2094, 0.0012, 0.9312], ["O", 0.6703, 0.3209, 0.9631], ["O", 0.1575, 0.686, 0.7241], ["Sr", 0.3918, 0.0954, 0.7114], ["Sr", 0.8913, 0.2297, 0.7126], ["Hf", 0.6901, 0.1924, 0.764], ["O", 0.1218, 0.6365, 0.915], ["Hf", 0.2348, 0.3217, 0.6947], ["O", 0.2622, 0.3322, 0.7833], ["O", 0.1625, 0.6868, 0.6695], ["O", 0.7584, 0.7252, 0.8005]]}, "structure_after_r2scan": {"lattice_angstrom": [[9.567, 5.524, 0.0], [-9.567, 5.524, 0.0], [0.0, 0.0, 48.686]], "sites_fractional": [["Ga", 0.9955, 0.5043, 0.5783], ["Ga", 0.1626, 0.8352, 0.5793], ["Ga", 0.9939, 0.9992, 0.5782], ["Ga", 0.1656, 0.3328, 0.5691], ["Ga", 0.3311, 0.6676, 0.5779], ["Ga", 0.3349, 0.1644, 0.5779], ["Ga", 0.4919, 0.4938, 0.5749], ["Ga", 0.6655, 0.8328, 0.5762], ["Ga", 0.5063, 0.0048, 0.578], ["Ga", 0.6617, 0.342, 0.5783], ["Ga", 0.8316, 0.6695, 0.5671], ["Ga", 0.8379, 0.1724, 0.5803], ["N", 0.1654, 0.6687, 0.5645], ["N", 0.3337, 0.9983, 0.5641], ["N", 0.1656, 0.1645, 0.5638], ["N", 0.33, 0.5033, 0.5619], ["N", 0.4984, 0.8318, 0.5638], ["N", 0.4951, 0.3313, 0.5623], ["N", 0.6603, 0.6631, 0.5621], ["N", 0.8294, 0.0023, 0.5638], ["N", 0.6722, 0.1775, 0.5649], ["N", 0.8302, 0.5009, 0.5624], ["N", 0.9994, 0.8369, 0.5624], ["N", 0.0002, 0.3383, 0.5635], ["Ga", 0.1669, 0.6674, 0.5243], ["Ga", 0.334, 0.9995, 0.5242], ["Ga", 0.1672, 0.1645, 0.523], ["Ga", 0.334, 0.5024, 0.522], ["Ga", 0.4993, 0.8336, 0.5237], ["Ga", 0.4996, 0.3321, 0.523], ["Ga", 0.6639, 0.6666, 0.5218], ["Ga", 0.8328, 0.0011, 0.5239], ["Ga", 0.6676, 0.1681, 0.5246], ["Ga", 0.8326, 0.4972, 0.5223], ["Ga", 0.0033, 0.8364, 0.5224], ["Ga", 0.9975, 0.3335, 0.523], ["N", 0.0, 0.5, 0.5098], ["N", 0.1667, 0.8333, 0.5098], ["N", 0.0, 0.0, 0.5098], ["N", 0.1667, 0.3333, 0.5098], ["N", 0.3333, 0.6667, 0.5098], ["N", 0.3333, 0.1667, 0.5098], ["N", 0.5, 0.5, 0.5098], ["N", 0.6667, 0.8333, 0.5098], ["N", 0.5, 0.0, 0.5098], ["N", 0.6667, 0.3333, 0.5098], ["N", 0.8333, 0.6667, 0.5098], ["N", 0.8333, 0.1667, 0.5098], ["Ga", 0.0, 0.5, 0.4696], ["Ga", 0.1667, 0.8333, 0.4696], ["Ga", 0.0, 0.0, 0.4696], ["Ga", 0.1667, 0.3333, 0.4696], ["Ga", 0.3333, 0.6667, 0.4696], ["Ga", 0.3333, 0.1667, 0.4696], ["Ga", 0.5, 0.5, 0.4696], ["Ga", 0.6667, 0.8333, 0.4696], ["Ga", 0.5, 0.0, 0.4696], ["Ga", 0.6667, 0.3333, 0.4696], ["Ga", 0.8333, 0.6667, 0.4696], ["Ga", 0.8333, 0.1667, 0.4696], ["N", 0.1667, 0.6667, 0.4565], ["N", 0.3333, 1.0, 0.4565], ["N", 0.1667, 0.1667, 0.4565], ["N", 0.3333, 0.5, 0.4565], ["N", 0.5, 0.8333, 0.4565], ["N", 0.5, 0.3333, 0.4565], ["N", 0.6667, 0.6667, 0.4565], ["N", 0.8333, 1.0, 0.4565], ["N", 0.6667, 0.1667, 0.4565], ["N", 0.8333, 0.5, 0.4565], ["N", 0.0, 0.8333, 0.4565], ["N", 1.0, 0.3333, 0.4565], ["Ga", 0.1667, 0.6667, 0.4163], ["Ga", 0.3333, 1.0, 0.4163], ["Ga", 0.1667, 0.1667, 0.4163], ["Ga", 0.3333, 0.5, 0.4163], ["Ga", 0.5, 0.8333, 0.4163], ["Ga", 0.5, 0.3333, 0.4163], ["Ga", 0.6667, 0.6667, 0.4163], ["Ga", 0.8333, 1.0, 0.4163], ["Ga", 0.6667, 0.1667, 0.4163], ["Ga", 0.8333, 0.5, 0.4163], ["Ga", 0.0, 0.8333, 0.4163], ["Ga", 1.0, 0.3333, 0.4163], ["N", 0.0, 0.5, 0.4031], ["N", 0.1667, 0.8333, 0.4031], ["N", 0.0, 0.0, 0.4031], ["N", 0.1667, 0.3333, 0.4031], ["N", 0.3333, 0.6667, 0.4031], ["N", 0.3333, 0.1667, 0.4031], ["N", 0.5, 0.5, 0.4031], ["N", 0.6667, 0.8333, 0.4031], ["N", 0.5, 0.0, 0.4031], ["N", 0.6667, 0.3333, 0.4031], ["N", 0.8333, 0.6667, 0.4031], ["N", 0.8333, 0.1667, 0.4031], ["Ga", 0.0, 0.5, 0.3629], ["Ga", 0.1667, 0.8333, 0.3629], ["Ga", 0.0, 0.0, 0.3629], ["Ga", 0.1667, 0.3333, 0.3629], ["Ga", 0.3333, 0.6667, 0.3629], ["Ga", 0.3333, 0.1667, 0.3629], ["Ga", 0.5, 0.5, 0.3629], ["Ga", 0.6667, 0.8333, 0.3629], ["Ga", 0.5, 0.0, 0.3629], ["Ga", 0.6667, 0.3333, 0.3629], ["Ga", 0.8333, 0.6667, 0.3629], ["Ga", 0.8333, 0.1667, 0.3629], ["N", 0.1667, 0.6667, 0.3498], ["N", 0.3333, 1.0, 0.3498], ["N", 0.1667, 0.1667, 0.3498], ["N", 0.3333, 0.5, 0.3498], ["N", 0.5, 0.8333, 0.3498], ["N", 0.5, 0.3333, 0.3498], ["N", 0.6667, 0.6667, 0.3498], ["N", 0.8333, 1.0, 0.3498], ["N", 0.6667, 0.1667, 0.3498], ["N", 0.8333, 0.5, 0.3498], ["N", 0.0, 0.8333, 0.3498], ["N", 1.0, 0.3333, 0.3498], ["H", 0.3333, 1.0, 0.3288], ["H", 0.1667, 0.1667, 0.3288], ["H", 0.3333, 0.5, 0.3288], ["H", 0.5, 0.8333, 0.3288], ["H", 0.6667, 0.6667, 0.3288], ["H", 0.6667, 0.1667, 0.3288], ["H", 0.8333, 0.5, 0.3288], ["H", 0.0, 0.8333, 0.3288], ["H", 1.0, 0.3333, 0.3288], ["Ga", 0.0053, 0.4977, 0.001], ["Ga", 0.1659, 0.8289, 0.0001], ["Ga", 0.0028, 0.0032, 0.9973], ["Ga", 0.1707, 0.3371, 0.9995], ["Ga", 0.335, 0.6667, 0.0032], ["Ga", 0.3321, 0.1638, 0.0011], ["Ga", 0.5031, 0.5026, 0.9987], ["Ga", 0.6683, 0.8306, 0.0004], ["Ga", 0.5023, 0.9999, 0.9989], ["Ga", 0.6744, 0.3322, 0.0005], ["Ga", 0.8324, 0.662, 0.0008], ["Ga", 0.841, 0.1659, 0.9983], ["N", 0.1679, 0.6666, 0.0145], ["N", 0.3341, 0.9968, 0.0125], ["N", 0.1681, 0.1685, 0.0127], ["N", 0.338, 0.4994, 0.0134], ["N", 0.5037, 0.8357, 0.0137], ["N", 0.5039, 0.3336, 0.0122], ["N", 0.6677, 0.6641, 0.0134], ["N", 0.8357, 0.9976, 0.0123], ["N", 0.6712, 0.1638, 0.0123], ["N", 0.8379, 0.4978, 0.0137], ["N", 0.0003, 0.8347, 0.0121], ["N", 0.0034, 0.3317, 0.0136], ["Ga", 0.1663, 0.6668, 0.054], ["Ga", 0.3337, 0.9991, 0.053], ["Ga", 0.1661, 0.1668, 0.0529], ["Ga", 0.3339, 0.499, 0.0534], ["Ga", 0.5011, 0.8346, 0.0535], ["Ga", 0.5008, 0.334, 0.0528], ["Ga", 0.6664, 0.6661, 0.0533], ["Ga", 0.8342, 0.0001, 0.0526], ["Ga", 0.6677, 0.1659, 0.0527], ["Ga", 0.834, 0.4997, 0.0535], ["Ga", 1.0, 0.8344, 0.0526], ["Ga", 0.0002, 0.3328, 0.0533], ["N", 0.0, 0.5, 0.0665], ["N", 0.1667, 0.8333, 0.0665], ["N", 0.0, 0.0, 0.0665], ["N", 0.1667, 0.3333, 0.0665], ["N", 0.3333, 0.6667, 0.0665], ["N", 0.3333, 0.1667, 0.0665], ["N", 0.5, 0.5, 0.0665], ["N", 0.6667, 0.8333, 0.0665], ["N", 0.5, 0.0, 0.0665], ["N", 0.6667, 0.3333, 0.0665], ["N", 0.8333, 0.6667, 0.0665], ["N", 0.8333, 0.1667, 0.0665], ["Ga", 0.0, 0.5, 0.1067], ["Ga", 0.1667, 0.8333, 0.1067], ["Ga", 0.0, 0.0, 0.1067], ["Ga", 0.1667, 0.3333, 0.1067], ["Ga", 0.3333, 0.6667, 0.1067], ["Ga", 0.3333, 0.1667, 0.1067], ["Ga", 0.5, 0.5, 0.1067], ["Ga", 0.6667, 0.8333, 0.1067], ["Ga", 0.5, 0.0, 0.1067], ["Ga", 0.6667, 0.3333, 0.1067], ["Ga", 0.8333, 0.6667, 0.1067], ["Ga", 0.8333, 0.1667, 0.1067], ["N", 0.1667, 0.6667, 0.1198], ["N", 0.3333, 1.0, 0.1198], ["N", 0.1667, 0.1667, 0.1198], ["N", 0.3333, 0.5, 0.1198], ["N", 0.5, 0.8333, 0.1198], ["N", 0.5, 0.3333, 0.1198], ["N", 0.6667, 0.6667, 0.1198], ["N", 0.8333, 1.0, 0.1198], ["N", 0.6667, 0.1667, 0.1198], ["N", 0.8333, 0.5, 0.1198], ["N", 0.0, 0.8333, 0.1198], ["N", 1.0, 0.3333, 0.1198], ["Ga", 0.1667, 0.6667, 0.16], ["Ga", 0.3333, 1.0, 0.16], ["Ga", 0.1667, 0.1667, 0.16], ["Ga", 0.3333, 0.5, 0.16], ["Ga", 0.5, 0.8333, 0.16], ["Ga", 0.5, 0.3333, 0.16], ["Ga", 0.6667, 0.6667, 0.16], ["Ga", 0.8333, 1.0, 0.16], ["Ga", 0.6667, 0.1667, 0.16], ["Ga", 0.8333, 0.5, 0.16], ["Ga", 0.0, 0.8333, 0.16], ["Ga", 1.0, 0.3333, 0.16], ["N", 0.0, 0.5, 0.1732], ["N", 0.1667, 0.8333, 0.1732], ["N", 0.0, 0.0, 0.1732], ["N", 0.1667, 0.3333, 0.1732], ["N", 0.3333, 0.6667, 0.1732], ["N", 0.3333, 0.1667, 0.1732], ["N", 0.5, 0.5, 0.1732], ["N", 0.6667, 0.8333, 0.1732], ["N", 0.5, 0.0, 0.1732], ["N", 0.6667, 0.3333, 0.1732], ["N", 0.8333, 0.6667, 0.1732], ["N", 0.8333, 0.1667, 0.1732], ["Ga", 0.0, 0.5, 0.2134], ["Ga", 0.1667, 0.8333, 0.2134], ["Ga", 0.0, 0.0, 0.2134], ["Ga", 0.1667, 0.3333, 0.2134], ["Ga", 0.3333, 0.6667, 0.2134], ["Ga", 0.3333, 0.1667, 0.2134], ["Ga", 0.5, 0.5, 0.2134], ["Ga", 0.6667, 0.8333, 0.2134], ["Ga", 0.5, 0.0, 0.2134], ["Ga", 0.6667, 0.3333, 0.2134], ["Ga", 0.8333, 0.6667, 0.2134], ["Ga", 0.8333, 0.1667, 0.2134], ["N", 0.1667, 0.6667, 0.2265], ["N", 0.3333, 1.0, 0.2265], ["N", 0.1667, 0.1667, 0.2265], ["N", 0.3333, 0.5, 0.2265], ["N", 0.5, 0.8333, 0.2265], ["N", 0.5, 0.3333, 0.2265], ["N", 0.6667, 0.6667, 0.2265], ["N", 0.8333, 1.0, 0.2265], ["N", 0.6667, 0.1667, 0.2265], ["N", 0.8333, 0.5, 0.2265], ["N", 0.0, 0.8333, 0.2265], ["N", 1.0, 0.3333, 0.2265], ["H", 0.3333, 1.0, 0.2475], ["H", 0.1667, 0.1667, 0.2475], ["H", 0.3333, 0.5, 0.2475], ["H", 0.5, 0.8333, 0.2475], ["H", 0.6667, 0.6667, 0.2475], ["H", 0.6667, 0.1667, 0.2475], ["H", 0.8333, 0.5, 0.2475], ["H", 0.0, 0.8333, 0.2475], ["H", 1.0, 0.3333, 0.2475], ["O", 0.4566, 0.9777, 0.8486], ["Sr", 0.0042, 0.8522, 0.7823], ["Sr", 0.36, 0.3766, 0.8825], ["O", 0.0611, 0.0626, 0.748], ["Sr", 0.7049, 0.1644, 0.9303], ["O", 0.5106, 0.4922, 0.9598], ["O", 0.3358, 0.6686, 0.9658], ["Hf", 0.392, 0.904, 0.8118], ["O", 0.3357, 0.6528, 0.617], ["O", 0.6644, 0.786, 0.6129], ["O", 0.9293, 0.7727, 0.7309], ["O", 0.2496, 0.505, 0.6862], ["Hf", 0.0501, 0.2109, 0.7719], ["O", 0.363, 0.6876, 0.9144], ["Sr", 0.8605, 0.9743, 0.8884], ["O", 0.2736, 0.2965, 0.6566], ["O", 0.3791, 0.2625, 0.8415], ["Hf", 0.7449, 0.7194, 0.8414], ["Sr", 0.23, 0.4705, 0.821], ["O", 0.2439, 0.9504, 0.8024], ["O", 0.9501, 0.596, 0.7936], ["O", 0.0266, 0.0377, 0.9599], ["Hf", 0.0143, 0.7225, 0.6975], ["Sr", 0.6951, 0.677, 0.9283], ["O", 0.5692, 0.0013, 0.7906], ["O", 0.1699, 0.3939, 0.9097], ["Sr", 0.3385, 0.8602, 0.6396], ["Hf", 0.901, 0.4498, 0.8223], ["O", 0.3496, 0.1697, 0.6151], ["O", 0.9129, 0.8222, 0.6746], ["O", 0.7219, 0.8929, 0.8474], ["Hf", 0.9841, 0.6519, 0.9431], ["Sr", 0.497, 0.7958, 0.8702], ["O", 0.7981, 0.544, 0.8432], ["O", 0.1488, 0.9495, 0.6979], ["O", 0.6484, 0.385, 0.6148], ["Sr", 0.6546, 0.8587, 0.7639], ["O", 0.3542, 0.3027, 0.7149], ["O", 0.8349, 0.1298, 0.7668], ["O", 0.6055, 0.0582, 0.7311], ["O", 0.9673, 0.5055, 0.6147], ["Hf", 0.0398, 0.201, 0.9365], ["O", 0.0705, 0.5272, 0.8507], ["O", 0.1752, 0.3622, 0.9613], ["O", 0.5113, 0.2254, 0.7583], ["O", 0.0231, 0.1337, 0.6879], ["O", 0.3514, 0.7124, 0.8095], ["Hf", 0.9791, 0.9615, 0.7126], ["Hf", 0.505, 0.3205, 0.9474], ["O", 0.7971, 0.3565, 0.7437], ["Hf", 0.5915, 0.9308, 0.6996], ["O", 0.6111, 0.5557, 0.7401], ["O", 0.5902, 0.6247, 0.8709], ["Hf", 0.0158, 0.3636, 0.8783], ["Sr", 0.8165, 0.9863, 0.6446], ["Sr", 0.135, 0.0826, 0.8452], ["O", 0.8711, 0.1734, 0.9612], ["O", 0.0043, 0.3609, 0.7994], ["Sr", 0.1148, 0.4617, 0.6404], ["Sr", 0.6814, 0.6817, 0.698], ["O", 0.9056, 0.2025, 0.9063], ["Hf", 0.4645, 0.3369, 0.6403], ["Hf", 0.5102, 0.6529, 0.6351], ["O", 0.7189, 0.0918, 0.6768], ["Sr", 0.3441, 0.1972, 0.7919], ["O", 0.5569, 0.7845, 0.6674], ["Hf", 0.5008, 0.8239, 0.9431], ["Hf", 0.1958, 0.5399, 0.9367], ["O", 0.7691, 0.9219, 0.7159], ["Sr", 0.6876, 0.2132, 0.6393], ["Sr", 0.6347, 0.3842, 0.712], ["O", 0.106, 0.1187, 0.9058], ["O", 0.9392, 0.8454, 0.8547], ["Sr", 0.8599, 0.6237, 0.6372], ["O", 0.1076, 0.3395, 0.7341], ["O", 0.457, 0.7373, 0.7245], ["O", 0.024, 0.0823, 0.8035], ["O", 0.6355, 0.9145, 0.9119], ["O", 0.5816, 0.5429, 0.6565], ["O", 0.9481, 0.7605, 0.9146], ["Sr", 0.3802, 0.4951, 0.745], ["O", 0.5121, 0.2404, 0.6694], ["O", 0.5054, 0.9887, 0.9603], ["Sr", 0.5857, 0.2554, 0.8541], ["O", 0.3976, 0.8952, 0.6891], ["O", 0.1418, 0.8359, 0.6159], ["O", 0.4435, 0.4752, 0.611], ["O", 0.1417, 0.8063, 0.962], ["O", 0.5083, 0.3002, 0.908], ["O", 0.5383, 0.0067, 0.6143], ["Sr", 0.1467, 0.0251, 0.6461], ["Sr", 0.0325, 0.5077, 0.7582], ["O", 0.8321, 0.2861, 0.8565], ["O", 0.8768, 0.1965, 0.6167], ["Sr", 0.8052, 0.106, 0.8206], ["O", 0.0273, 0.5114, 0.9633], ["O", 0.819, 0.6277, 0.9635], ["O", 0.7137, 0.2978, 0.8046], ["O", 0.1079, 0.2867, 0.8569], ["O", 0.6439, 0.8009, 0.963], ["O", 0.3396, 0.1632, 0.9629], ["O", 0.9791, 0.984, 0.6143], ["Hf", 0.282, 0.6916, 0.7005], ["O", 0.8434, 0.5493, 0.6862], ["Sr", 0.0117, 0.6906, 0.8717], ["Sr", 0.7079, 0.512, 0.7785], ["Sr", 0.1796, 0.9921, 0.9313], ["O", 0.6671, 0.3173, 0.9622], ["O", 0.1434, 0.6895, 0.7255], ["Sr", 0.3782, 0.0829, 0.714], ["Sr", 0.8678, 0.2069, 0.7157], ["Hf", 0.6645, 0.1861, 0.7662], ["O", 0.0568, 0.5703, 0.912], ["Hf", 0.2096, 0.3082, 0.6944], ["O", 0.2538, 0.3486, 0.7829], ["O", 0.1415, 0.681, 0.6707], ["O", 0.737, 0.7255, 0.8004]]}, "definitions": "The barrier for holes is the channel's valence edge less the insulator's, and that for electrons is the insulator's conduction edge less the channel's. By our own rule, the glass's valence edge passes over one filled level for every 20 anions, which in oxides usually puts it 0.2 to 0.7 eV under the highest, and with nitrogen can put it further. Its conduction edge passes over up to as many empty levels that are spread over fewer than ten atoms.", "run_times": ["r²SCAN and HSE06 on the channel's crystal (4 atoms): 11 s on 16 vCPUs (Intel Xeon).", "melt, quench and vibrations of the glass with PET-MAD, 6 runs (101 atoms): 1,459 to 1,551 s each on 4 vCPUs (AMD EPYC).", "r²SCAN relaxation of the glass in the DFT code, 6 runs (101 atoms): 190 to 636 s each on 16 vCPUs (AMD EPYC, Intel Xeon).", "levels of the glass in the DFT code, once with HSE06 and twice with dielectric-dependent PBE0, 6 runs (101 atoms): 449 to 887 s each on 16 vCPUs (AMD EPYC, Intel Xeon).", "melt and quench of the insulator on the channel with PET-MAD, 10 runs (285 atoms): 770 to 1,426 s each on 16 vCPUs (AMD EPYC, Intel Xeon).", "r²SCAN relaxation of the stack in the DFT code, 10 runs (375 atoms): 594 to 1,557 s each on 16 vCPUs (AMD EPYC, Intel Xeon)."]}